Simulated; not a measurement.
{"formula": "LaTaO4", "space_group": "P2_1/c", "property": "electric field gradients and quadrupole couplings", "method": {"name": "r²SCAN", "program": "dft", "known_error": "In our tests on 74 crystals, 83 quadrupole couplings of various elements lay typically 10% from the measured ones, and within 25% four times in five, though small ones can be far off."}, "notes": ["The gradients are for atoms at rest. Vzz is the tensor's principal value of largest size. A coupling is the size of eQVzz/h, for the isotope's tabulated quadrupole moment Q (Stone, IAEA, INDC(NDS)-0833, 2021). A site's number counts its element's sites in the structure's order.", "Spin–orbit coupling is left out, which can move the gradients at and beside Ta. In our tests it moved some heavy elements' by next to nothing, and Bi's in Bi₂Se₃ by over half.", "The remaining notes are on the crystal's structure and ground state.", "A crystal with this formula and space group has been made, but this one began from another, predicted structure, and needn't have the same arrangement of atoms.", "In a wide-gap oxide of Ti, V, Nb, Ta, Mo or W, the gap in r²SCAN is typically 0 to 15% below the measured edge of absorption, by our tests."], "caution": "The crystal's structure or ground state is in some doubt; see the notes after the results.", "structure": {"cell": {"a": 5.831, "b": 5.217, "c": 5.747, "beta": 104.73}, "sites": [["La", "2a", 0, 0, 0], ["Ta", "2d", 0.5, 0, 0.5], ["O", "4e", 0.1806, 0.1347, 0.3989], ["O", "4e", 0.3918, 0.7428, 0.7184]], "relaxed_in": "r²SCAN", "starting_structure": "a calculated one from the Alexandria database"}, "values": {"sites": {"La": {"Vzz_1e21_V_per_m2": 31.9, "asymmetry": 0.38, "Vzz_axis": "at 85° to its shortest bond (to O)", "isotope": "139La", "quadrupole_coupling_size_MHz": 159, "highest_NQR_line_MHz": 33.5}, "Ta": {"Vzz_1e21_V_per_m2": -34.8, "asymmetry": 0.15, "isotope": "181Ta", "quadrupole_coupling_size_MHz": 2666, "highest_NQR_line_MHz": 570}, "O1": {"Vzz_1e21_V_per_m2": -0.85, "asymmetry": 0.76, "isotope": "17O", "quadrupole_coupling_size_MHz": 0.525, "highest_NQR_line_MHz": 0.145}, "O2": {"Vzz_1e21_V_per_m2": 2.22, "asymmetry": 0.27, "isotope": "17O", "quadrupole_coupling_size_MHz": 1.37, "highest_NQR_line_MHz": 0.406}}}, "ground_state": {"method": "r²SCAN", "program": "dft", "energy_above_hull_meV_per_atom": 110, "magnetic_order": "none"}, "notes_on_the_results": {"notes": ["The remaining notes are on the crystal's structure and ground state.", "The crystal lies 110 meV per atom above another structure of this formula, a measured one (COD 1528966) in space group P2_1/c too but with its atoms arranged differently."]}, "run_times": {"this_property": ["r²SCAN single point with electric field gradients (12 atoms, 240 k-points): 16 s on 4 vCPUs (AMD EPYC)."]}}